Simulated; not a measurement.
{"formula": "C4H14Br4N2Sn", "space_group": "P2_1/c", "property": "refractive index and optical absorption", "method": {"name": "r²SCAN+rVV10 by independent particles, moved to HSE06's gap, without excitons, local fields, phonons or spin–orbit coupling", "program": "dft", "known_error": "In our tests on three crystals of molecules or rare-gas atoms the refractive index was 6 to 9% too high, partly because their relaxed cells are denser than the measured ones."}, "notes": ["The onsets rest on HSE06's gap, which is too narrow in such crystals, and leave out excitons, which lower a real edge and so take back much of that error, or reverse it. In our two tests, that gap lay 0.3 and 0.4 eV above the measured edge of absorption.", "If this is a halide perovskite, its gap with the coupling is far too narrow: in our tests by 0.5 eV with germanium, and in static cubic cells by 1.1 to 2.1 with tin and 1.5 with lead.", "Coordinates of k are in the reciprocal axes of the conventional cell.", "The remaining notes are on the crystal's structure and ground state.", "In a crystal of molecules, the gap in r²SCAN+rVV10 was typically 35 to 45% narrower than by G₀W₀ in our tests."], "values": {"refractive_index_at_long_wavelengths": 1.76, "electronic_permittivity": 3.1, "refractive_index_at_589_nm": 1.8, "refractive_index_at_589_nm_by_polarisation": {"at 34° from c": 1.77, "along b": 1.81, "at 29° from a": 1.81}, "birefringence_at_long_wavelengths": 0.034, "birefringence_at_589_nm": 0.036, "abbe_number": 29, "onset_of_direct_absorption_at_1_per_μm_eV": 3.97, "onset_above_band_gap_eV": 0.21, "onset_of_direct_absorption_at_10_per_μm_eV": 4.35, "direct_absorption_at_589_nm_per_μm": 0, "efficiency_of_an_ideal_solar_cell_0.5_μm_thick_by_direct_absorption_percent": 0.1}, "structure": {"cell": {"a": 6.492, "b": 11.888, "c": 8.13, "beta": 95.46}, "sites": [["N", "4e", 0.2581, 0.078, 0.1687], ["H", "4e", 0.1204, 0.1115, 0.3878], ["H", "4e", 0.1809, 0.2497, 0.1702], ["H", "4e", 0.2163, 0.528, 0.8713], ["H", "4e", 0.3187, 0.2062, 0.0015], ["H", "4e", 0.3921, 0.0858, 0.4142], ["H", "4e", 0.3799, 0.0305, 0.1367], ["H", "4e", 0.4515, 0.22, 0.2022], ["Sn", "2a", 0, 0, 0], ["C", "4e", 0.2453, 0.0604, 0.3474], ["C", "4e", 0.305, 0.1966, 0.1332], ["Br", "4e", 0.1652, 0.6914, 0.5926], ["Br", "4e", 0.2518, 0.0124, 0.7686]], "relaxed_in": "r²SCAN+rVV10", "starting_structure": "a measured one from the Crystallography Open Database"}, "ground_state": {"method": "r²SCAN+rVV10", "program": "dft", "energy_above_hull_meV_per_atom": 106, "magnetic_order": "none"}, "notes_on_the_results": {"notes": ["Every transition is moved up by 0.78 eV, which makes the least direct gap 3.87 eV, as in HSE06. The band gap in HSE06 is 3.76 eV, and without phonons nothing is absorbed between the two.", "The transition across r²SCAN+rVV10's least direct gap, at a point near k = (0.2, 0, −0.47), is weak: its Kane energy 2|p|²/m is 0.02 eV, as a mean over polarisations. That is summed over the 2 transitions within about 0.03 eV of the lowest. The first transition at that point whose mean Kane energy is 1 eV or more lies 2.11 eV higher.", "Some polarisation reaches 1 per μm at 3.91 eV, and each has done so by 4.05 eV. But they don't all reach it at once until 4.32 eV.", "Up to 11 eV, the mean ε₂, smoothed by 0.1 eV, has peaks of 1.0 at 4.5 eV, 2.4 at 6.2 eV, 4.5 at 6.7 eV and 4.2 at 8.1 eV."]}, "run_times": {"this_property": ["HSE06 single point with band energies (50 atoms, 18 k-points, bands at 8 k-points): 43 s on 32 vCPUs (Intel Xeon).", "r²SCAN+rVV10 single point with independent-particle optics (50 atoms, 36 k-points, 18-point k-mesh for the optics, 221 bands, k·p interpolation between the k-points): 64 s on 16 vCPUs (Intel Xeon).", "r²SCAN+rVV10 single point with independent-particle optics (50 atoms, 36 k-points, 1 k-point for the optics, 75 empty bands): 53 s on 16 vCPUs (Intel Xeon).", "Together these used 54 vCPU-minutes."]}}